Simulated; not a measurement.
{"formula": "C12H12BBrCdN8", "space_group": "P4/n", "property": "orbital make-up of the electronic states", "method": {"name": "r²SCAN+rVV10, with Löwdin's projections of the states", "program": "our DFT code", "known_error": "In our tests on 61 crystals, our DFT code and VASP agreed within 0.05 eV on a centre and 1 point on a share nine times in ten, but another choice of orbitals often changes a share by 10 to 60% of itself, and typically moves a centre by 0.1 eV, or by 0.3 for an early metal's d and 0.7 for a metal's p."}, "notes": ["Our DFT code projects the states on free atoms' orbitals, made orthogonal by Löwdin's method, and our own script averages over energy, so counts and shares are approximate.", "A shell's centre is the mean energy of the middle 80% of its filled states, over all its element's atoms, and its marks are the means around their 10% and 90% points. Its count includes its share of the bonds, so a formally empty shell has one too.", "What a shell has below the lowest energy that is counted, as in the 2s bands of N, O and F, is left out, so its count can be short.", "In our tests against measurement (in arXiv:1505.05245 and arXiv:2007.11150), r²SCAN put the d states of Zn and Cd 1.6 to 3.2 eV too high.", "Energies are from the valence-band top, and states are counted down to −12 eV, or −17 for Cd 4d. A shell may have gaps between its marks, so its centre is a mean and needn't be a level. Weight in a distant band can pull a mark far out, and the centre too.", "The shares of the highest filled and the lowest empty state are means over any states that are degenerate with them. Those within 0.3 eV can differ, since a flatter band nearby can outweigh that state.", "The rest of the states lies in shells that aren't named, such as most elements' outer s, or in no orbital, as between the atoms. Most metals' empty p shells aren't projected on, so their neighbours' counts and shares take in part of that weight.", "These states are calculated without spin–orbit coupling, which would split Br 4p.", "The remaining notes are on the crystal's structure and ground state.", "The gap in r²SCAN+rVV10 is typically 20 to 30% too narrow, by our tests."], "caution": "The crystal's structure or ground state is in some doubt; see the notes after the results.", "values": {"filled_shells": {"Cd 4d": {"electrons_per_atom": 10.0, "centre_eV": -6.28, "lower_mark_eV": -6.7, "upper_mark_eV": -4.9}, "B 2p": {"electrons_per_atom": 1.5, "centre_eV": -6.71, "lower_mark_eV": -10.0, "upper_mark_eV": -4.4}, "C 2p": {"electrons_per_atom": 2.7, "centre_eV": -4.83, "lower_mark_eV": -9.6, "upper_mark_eV": -0.3}, "N 2p": {"electrons_per_atom": 3.6, "centre_eV": -4.75, "lower_mark_eV": -9.9, "upper_mark_eV": -1.3}, "H 1s": {"electrons_per_atom": 0.7, "centre_eV": -6.5, "lower_mark_eV": -9.7, "upper_mark_eV": -4.5}, "Br 4p": {"electrons_per_atom": 5.8, "centre_eV": -0.31, "lower_mark_eV": -1.5, "upper_mark_eV": -0.1}}, "shares_within_0.3_eV_of_the_valence_band_top_percent": {"Br 4p": 51, "C 2p": 40, "N 2p": 6, "Cd 4d": 1, "the rest": 2}, "shares_within_0.3_eV_of_the_conduction_band_bottom_percent": {"C 2p": 55, "N 2p": 30, "H 1s": 2, "B 2p": 1, "the rest": 13}, "shares_of_the_highest_filled_state_percent": {"Br 4p": 63, "N 2p": 14, "C 2p": 11, "Cd 4d": 6, "the rest": 6}, "shares_of_the_lowest_empty_state_percent": {"C 2p": 58, "N 2p": 26, "H 1s": 2, "the rest": 14}}, "structure": {"origin_choice": 2, "cell": {"a": 11.219, "c": 5.869}, "sites": [["Cd", "2c", 0.25, 0.25, 0.3049], ["B", "2a", 0.25, 0.75, 0], ["C", "8g", 0.0143, 0.6436, 0.6068], ["C", "8g", 0.0312, 0.7824, 0.8582], ["C", "8g", 0.1283, 0.6389, 0.6879], ["N", "8g", 0.0455, 0.266, 0.2853], ["N", "8g", 0.1389, 0.7277, 0.8496], ["H", "8g", 0.0106, 0.8551, 0.9715], ["H", "8g", 0.0283, 0.4084, 0.5243], ["H", "8g", 0.0818, 0.7978, 0.3552], ["Br", "2c", 0.25, 0.25, 0.7854]], "relaxed_in": "r²SCAN+rVV10", "starting_structure": "a measured one from the Crystallography Open Database"}, "ground_state": {"method": "r²SCAN+rVV10", "program": "our DFT code", "energy_above_hull_meV_per_atom": 166, "magnetic_order": "none"}, "notes_on_the_results": {"notes": ["The remaining notes are on the crystal's structure and ground state.", "Its volume ends 9% smaller and its cell's c ends 12% shorter than in the measured structure from which it began.", "The crystal's strongest bonds, judged by their lengths, formed layers before its relaxation, and now form a three-dimensional network."]}, "run_times": {"this_property": ["Our DFT code, r²SCAN+rVV10 single point with density of states (70 atoms, 45 k-points, 250-point k-mesh for the density of states): 87 s on 16 vCPUs (AMD EPYC)."]}}